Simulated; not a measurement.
{"formula": "Ho2Cu2O5", "space_group": "Pna2_1", "property": "refractive index and optical absorption", "method": {"name": "r²SCAN by independent particles, moved to HSE06's gap, without excitons, local fields, phonons or spin–orbit coupling", "program": "our DFT code", "known_error": "We have no test on magnets or with 4f electrons held in the core, and in our tests on 54 other crystals with direct gaps over 1.2 eV, it missed the refractive index measured below the gap by 3% on average."}, "notes": ["The onsets share the error of HSE06's gap. In our tests on nine magnetic oxides of copper, HSE06's gap was always wider than the measured one, by 1.4 eV on average.", "Coordinates of k are in the reciprocal axes of the conventional cell.", "The remaining notes are on the crystal's structure and ground state.", "Ho is calculated as trivalent, with its 4f electrons held in the core, so their moment and levels are left out. Its PAW file is pslibrary's, regenerated with an added f projector that was set by agreement with VASP.", "r²SCAN can choose the wrong magnetic order, or give one to a crystal that really has none."], "caution": "Some of these results are doubtful; see the notes after them.", "structure": {"cell": {"a": 10.765, "b": 3.472, "c": 12.404}, "sites": [["Ho", "4a", 0.043, 0.2193, 0], ["Ho", "4a", 0.2073, 0.218, 0.3286], ["Cu", "4a", 0.0114, 0.3419, 0.7166], ["Cu", "4a", 0.2379, 0.1537, 0.6127], ["O", "4a", 0.0721, 0.2785, 0.5666], ["O", "4a", 0.0755, 0.7244, 0.3555], ["O", "4a", 0.1248, 0.3392, 0.1644], ["O", "4a", 0.1749, 0.7221, 0.974], ["O", "4a", 0.1771, 0.2152, 0.7632]], "relaxed_in": "r²SCAN", "starting_structure": "a measured one from the Crystallography Open Database"}, "values": {"refractive_index_at_long_wavelengths": 1.97, "electronic_permittivity": 3.89, "refractive_index_at_589_nm": 2.02, "refractive_index_at_589_nm_by_polarisation": {"along a": 2.06, "along b": 1.96, "along c": 2.04}, "birefringence_at_long_wavelengths": 0.088, "birefringence_at_589_nm": 0.106, "abbe_number": 26, "onset_of_direct_absorption_at_1_per_μm_eV": 3.66, "onset_above_band_gap_eV": 0.04, "onset_of_direct_absorption_at_10_per_μm_eV": 4.4, "direct_absorption_at_589_nm_per_μm": 0, "efficiency_of_an_ideal_solar_cell_0.5_μm_thick_by_direct_absorption_percent": 0.6}, "ground_state": {"method": "r²SCAN", "program": "our DFT code", "energy_above_hull_meV_per_atom": 31, "magnetic_order_without_4f_moments": "antiferromagnetic"}, "notes_on_the_results": {"notes": ["Every transition is moved up by 2.17 eV, which makes the least direct gap 3.65 eV, as in HSE06. The band gap in HSE06 is 3.62 eV, and without phonons nothing is absorbed between the two.", "The transition across r²SCAN's least direct gap, at a point near k = (0.33, 0, 0.5), is weak: its Kane energy 2|p|²/m is 0.02 eV, as a mean over polarisations (0.00 along a, 0.00 along b and 0.05 along c). No transition at that point up to 3.0 eV higher has a mean Kane energy of 1 eV.", "Some polarisation reaches 1 per μm at 3.65 eV, and at 3.93 eV all of them do, a spread of 0.28 eV. By axis, it is first reached at 3.93 eV along a, 3.84 eV along b and 3.65 eV along c.", "Up to 11 eV, the mean ε₂, smoothed by 0.1 eV, has peaks of 3.0 at 4.8 eV, 1.8 at 6.0 eV and 3.8 at 9.4 eV.", "The shift exceeds the gap that it corrects, so the strength of the absorption near the edge is uncertain. Where that absorption is strong, the index is uncertain too, even at long wavelengths. In a magnet one shift for all transitions is crude, and those within an ion's own shell, which colour many such crystals, are missing. The 4f electrons of Ho are held in the core, so every transition from or to them is missing, and the real crystal can absorb light below these onsets.", "The remaining notes are on the crystal's structure and ground state.", "Without a U, the gap in r²SCAN of a compound with moments on an open d shell can be several times too narrow."]}, "run_times": {"this_property": ["Our DFT code, HSE06 single point with band energies (36 atoms, 24 k-points, bands at 9 k-points, spin-polarised): 28 min on 32 vCPUs (AMD EPYC).", "Our DFT code, r²SCAN single point with independent-particle optics (36 atoms, 108 k-points, 322 bands, k·p interpolation between the k-points, spin-polarised): 4.5 min on 16 vCPUs (AMD EPYC).", "Our DFT code, r²SCAN single point with independent-particle optics (36 atoms, 108 k-points, 1 k-point for the optics, 86 empty bands, spin-polarised): 2.8 min on 16 vCPUs (AMD EPYC).", "Together these used 17 vCPU-hours."]}}